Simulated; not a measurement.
{"material": "amorphous Si₇₈Zr₂₂ oxynitride with 21% N", "nominal_atomic_percent": {"N": 13.53, "O": 50.89, "Si": 27.76, "Zr": 7.83}, "how_its_cells_were_made": "The learned potential PET-MAD-S 1.6 cooled 6 melts of about 103 atoms (starting temperature 4000 to 4500 K) at 88 to 98 K/ps, with its pressure corrected to DFT's, to 45% of their starting temperature, and then to 300 K in a few ps. VASP, in r²SCAN+rVV10 without spin, then relaxed each glass's atoms and volume at 0 K. Springs kept the hot anions from pairing. So fast a quench leaves more disorder than a real glass has, and the composition may really crystallise or unmix.", "cell": "Number 2 of 6. One cell's values scatter about the glass's.", "atoms_in_the_cell": {"N": 14, "O": 53, "Si": 29, "Zr": 8}, "structure": {"method": "A learned potential's quench, last relaxed in r²SCAN+rVV10 by our DFT code.", "cubic_cell_side_angstrom": 11.141, "positions_angstrom": {"N": [[3.02, 7.75, 9.75], [6.32, 1.47, 10.9], [7.03, 3.32, 4.61], [10.75, 3.15, 7.02], [10.09, 10.78, 10.73], [8.28, 7.88, 2.35], [9.43, 9.7, 8.25], [9.11, 1.33, 8.73], [2.38, 8.65, 7.53], [0.89, 2.04, 1.58], [0.28, 9.79, 6.12], [3.71, 5.94, 0.96], [9.26, 0.87, 6.23], [7.41, 10.91, 1.26]], "O": [[10.04, 9.08, 3.47], [3.9, 0.29, 8.42], [2.57, 1.55, 10.36], [0.27, 8.45, 9.32], [5.49, 2.63, 8.8], [1.86, 10.35, 9.72], [8.87, 9.42, 5.83], [1.55, 2.7, 5.65], [7.17, 2.52, 2.16], [10.49, 3.35, 4.1], [3.16, 10.26, 5.64], [0.69, 5.21, 5.53], [10.88, 6.51, 3.17], [7.99, 10.98, 4.05], [5.7, 9.23, 4.94], [1.95, 3.87, 0.18], [1.67, 4.69, 2.87], [8.74, 5.07, 6.14], [5.26, 4.4, 2.7], [6.15, 5.07, 6.6], [1.43, 1.03, 7.89], [3.32, 8.54, 1.29], [7.46, 7.27, 6.88], [4.63, 3.49, 0.14], [9.55, 8.34, 10.95], [10.13, 7.34, 6.9], [4.92, 7.4, 7.48], [0.8, 5.49, 9.21], [6.13, 10.21, 9.95], [7.83, 2.89, 6.96], [3.44, 5.04, 9.61], [6.43, 6.03, 9.03], [10.39, 4.99, 0.8], [1.23, 7.11, 0.48], [1.92, 10.7, 1.74], [5.33, 0.62, 5.1], [9.01, 1.94, 0.36], [7.73, 5.14, 2.6], [7.22, 6.41, 0.31], [4.5, 10.79, 0.8], [8.72, 7.14, 4.68], [0.89, 0.53, 4.01], [7.08, 0.08, 7.27], [9.01, 5.78, 9.58], [2.75, 6.01, 7.45], [5.8, 6.95, 2.47], [0.08, 2.21, 10.16], [3.63, 6.26, 3.75], [4.08, 10.25, 3.22], [10.37, 0.05, 2.32], [7.12, 3.99, 10.45], [1.86, 8.11, 4.85], [2.14, 3.47, 8.11]], "Si": [[1.92, 9.23, 5.99], [3.4, 7.38, 8.06], [7.58, 1.5, 0.97], [7.53, 5.54, 10.12], [4.53, 5.88, 2.5], [8.72, 11.13, 7.66], [1.85, 8.86, 9.13], [6.77, 3.86, 3.01], [2.46, 0.56, 9.08], [0.21, 3.68, 5.43], [2.18, 5.0, 8.58], [3.43, 4.56, 0.01], [0.82, 0.58, 2.38], [9.37, 2.27, 7.29], [1.22, 2.49, 7.24], [10.11, 9.39, 9.8], [6.0, 10.93, 0.25], [9.89, 1.27, 10.28], [1.39, 2.35, 0.01], [8.83, 6.66, 6.25], [3.42, 10.06, 1.77], [4.51, 10.37, 4.76], [7.27, 6.57, 1.89], [5.84, 3.02, 10.32], [9.66, 7.49, 3.33], [6.2, 6.43, 7.51], [7.37, 4.17, 6.02], [10.13, 8.98, 6.84], [2.82, 7.32, 0.32]], "Zr": [[9.21, 9.82, 1.34], [10.33, 10.87, 4.63], [7.19, 1.26, 5.28], [7.53, 9.03, 4.34], [0.08, 3.93, 2.25], [1.65, 6.26, 4.14], [10.76, 6.31, 10.57], [5.77, 0.64, 8.73]]}}, "density": {"method": "The volume that VASP's r²SCAN+rVV10 gave after the learned potential's quench.", "known_error": "It was 4% from the measured density (root mean square) in 45 oxide glasses and dense films.", "g_per_cm3": 3.11}, "thermal_conductivity": {"method": "Calculated by the harmonic theory of Allen and Feldman, in r²SCAN+rVV10 without spin, by our plane-wave PAW DFT code. That relaxed the cell's atoms again at its volume, to 0.003 eV/Å, and found its force constants by perturbation theory, at 500 eV and Γ. They were interpolated to 4×4×4 wavevectors, with the long-ranged forces of the Born charges. A mode's diffusivity sums its couplings to the others by the heat flux, and we gave that sum's delta function a Gaussian's standard deviation of 1.4 meV, which is four spacings of the lower half of the modes. The modes have Bose–Einstein statistics, and the structure is frozen at every temperature. Anharmonicity, the long free paths of sound waves, any electrons' heat and a film's interfaces are left out.", "known_error": "It usually reads low, and it failed its check on films. For about 55 bulk oxide glasses at room temperature, it gave a median 0.8 of the measured value, and 0.65 to 1.1 for eight in ten. About a quarter of those were measured as diffusivities, which we multiplied by our own heat capacities. For 19 oxide and nitride films the median was 0.8 too, but that range was 0.5 to 1.6, and it predicted the changes between one laboratory's films no better than assuming none. In–Zn and In–Ga–Zn oxides read 0.45 to 0.75, and no oxide of Hf or Zr could be checked. Other temperatures are nearly unchecked, and the cold values can be much lower still, as Si₃N₄'s was at 100 K.", "at_300_k_w_per_m_k": 0.805, "along_x_y_and_z_at_300_k_w_per_m_k": [0.803, 0.795, 0.816], "by_temperature_w_per_m_k": {"100 K": 0.393, "150 K": 0.55, "200 K": 0.66, "250 K": 0.742, "300 K": 0.805, "400 K": 0.892, "500 K": 0.948, "600 K": 0.984}}, "dielectric_response": {"method": "Perturbation theory in r²SCAN+rVV10 by our DFT code, on a shifted 2×2×2 mesh, with the ions' part from the harmonic modes at Γ. One soft mode can dominate that part in a cell.", "known_error": "These weren't themselves checked against measurements. In 356 oxide cells both constants were a median 2% above those of a method in VASP, whose static constant erred by about 25% against measured oxides. That one was 1.6 to 1.8 times too high for five of nine films with much La or Zr, and only 0.4 to 0.6 of the four highest measured constants, those of Nb₂O₅, SrTa₂O₆, LaLuO₃ and a bismuth borate.", "electronic_dielectric_constant": 3.01, "static_dielectric_constant": 6.76, "mean_born_charges_e": {"N": -2.21, "O": -1.88, "Si": 3.31, "Zr": 4.32}}, "run_times": ["r²SCAN+rVV10 relaxation, perturbation theory with a field and Allen–Feldman sums in our DFT code (104 atoms): 556 s on 16 vCPUs (AMD EPYC)."]}